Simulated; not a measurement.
{"formula": "FeCo4Ni4", "space_group": "I4/mmm", "property": "Bader charges", "method": {"name": "r²SCAN, with Bader's analysis of the density", "program": "our DFT code", "known_error": "In our tests on over 100 crystals, our DFT code's and VASP's mean charges of an element differed by 0.01 e in the median, and by about 0.3 e at most, in perchlorates, where our DFT code's match a calculation with all the electrons."}, "notes": ["A Bader charge is not an oxidation state: in a salt it's usually smaller, and in an alloy it also counts how the atoms share the space.", "Our own script averages the atoms' charges, and gives any maximum of the density on a bond between two like atoms of a non-metal or metalloid to those atoms.", "Electrons between the atoms, as in an electride, count as an atom's unless the density has a maximum there.", "The remaining notes are on the crystal's structure and ground state.", "r²SCAN puts the magnetic metals Cr, Fe and Co too low in energy beside many of their compounds, so one that has been made can seem unstable, most of all where that element is among its competing phases.", "r²SCAN can give a metal moments that are too large, or that the real one lacks, and can choose the wrong order."], "structure": {"cell": {"a": 7.382, "c": 3.543}, "sites": [["Fe", "2a", 0, 0, 0], ["Co", "8h", 0.3311, 0.3311, 0], ["Ni", "8i", 0.3342, 0, 0]], "relaxed_in": "r²SCAN", "starting_structure": "a calculated one from the Alexandria database"}, "values": {"mean_charges_e": {"Fe": 0.38, "Co": 0.06, "Ni": -0.16}, "mean_basin_volumes_Å3": {"Fe": 10.3, "Co": 10.7, "Ni": 10.9}}, "ground_state": {"method": "r²SCAN", "program": "our DFT code", "energy_above_hull_meV_per_atom": 51, "magnetic_order": "ferromagnetic"}, "run_times": {"this_property": ["Our DFT code, r²SCAN single point with Bader charges (9 atoms, 1,029 k-points, spin-polarised): 63 s on 4 vCPUs (AMD EPYC)."]}}